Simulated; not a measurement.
{"property": "how strain changes a hop's barrier", "host": "wurtzite BeO", "formula": "BeO", "defect": "an interstitial Pt", "symbol": "Pt_i", "method": "Plane-wave PAW DFT, in a supercell of 224 sites with one k-point away from Γ, Gaussian smearing of 0.01 eV and no symmetry, at 0 K and without vibrations, dispersion or spin–orbit coupling. The starts are the lowest form and the highest saddle of the lowest path for long-range travel that a search with elastic bands had found in r²SCAN, without strain and with an older build. r²SCAN relaxed the atoms to 0.005 eV/Å without strain, and to 0.01 at each strain of the series. The saddle, to twice those forces, came from a minimum-mode search that tested its curvature and order once but not its ends, and was mostly followed by relaxations across that mode and our own Newton steps along it. HSE06 and PBEsol each moved the atoms again, without strain. Each method has its own lattice and elastic constants, and its cutoff's middle is 570 eV in r²SCAN, 510 eV in HSE06 and 510 eV in PBEsol. Each relaxed cell was searched for lower electronic states. A strained one starts from the unstrained structure and magnetic order, so another form may come lower under strain. Dipoles come from the stress less the perfect supercell's, averaged over the defect's own symmetry. Charged formation energies have Kumagai and Oba's correction, with r²SCAN's static permittivity and its slope in the strain. Their dipoles take the band edge's own slope, in place of the program's estimated offset. A barrier is a plain difference of energies.", "known_error": "This kind missed its check against measurements. The main methods missed five measured migration volumes, all small, by 93% of their mean size on average. Only one was in a host with a gap, germanium, where r²SCAN has the right sign but over twice the size. No saddle's anisotropy was checked. A migration volume can depend on the supercell's size, mostly in oxides and Ge. In r²SCAN a larger supercell changed 13 of 77 migration volumes by over 10% and 0.5 Å³, with a median of 19% among those. Ten of them were among the 32 in oxides, and two among the five in Ge.", "definitions": "Strain and stress are positive in tension. The conventional cell's a lies along x and its b in the plane of x and y, and tensors are listed as xx, yy, zz, yz, xz and xy. The elastic dipole is minus the formation energy's slope in the strain, with the atoms' chemical potentials fixed. The relaxation volume is that energy's slope in the pressure, where 1 Å³ is 6.24 meV/GPa. It's the crystal's change of volume at a fixed number of sites. An atom's listed neighbours are only its nearest, and may leave out bonds that are over about a tenth longer. A charged defect's values depend on where its electrons go, and have the Fermi level tied to the valence band's top unless they name the conduction band. Where a strain splits either edge, dipoles and slopes take its mean. The barrier is the saddle's energy over the lowest form's, which needn't lie beside it, and leaves out the defect's formation. The migration dipole is the saddle's less the mean over the lowest form's orientations, and a positive migration volume means that pressure raises the barrier. Under biaxial strain the crystal is a film on the named plane with a free face, and under uniaxial stress a bar along the named direction with free sides, both by linear elasticity. Slopes are for the printed orientation under each equivalent plane or direction. The series takes at each sign the one that lowers the energy most, as if the defect could turn, and does so for the form and the saddle separately, so it gives the easiest copy of this hop, which needn't be enough for long-range travel. The barrier's slopes hold only while a strain splits the lowest form's orientations by less than kT.", "notes": ["In its lowest form the added Pt has taken a site of Be, and the lattice nearby has made room for the Be that it ousted.", "Another saddle on the path lay within 0.15 eV of this one, and could become the highest under strain.", "Another form lay within 0.15 eV of the lowest, and could fall below it under strain.", "Another path's top lay within 0.15 eV of this saddle, and could come lower under strain.", "This charge needn't be the stable one at a given Fermi level."], "host_crystal": {"space_group": "P6_3mc", "a_b_c_Å": {"r²SCAN": [2.691, 2.691, 4.371], "HSE06": [2.684, 2.684, 4.357], "PBEsol": [2.692, 2.692, 4.371]}, "volume_per_atom_Å3": {"r²SCAN": 6.85, "HSE06": 6.8, "PBEsol": 6.86}, "bulk_modulus_GPa": {"r²SCAN": 225, "HSE06": 228, "PBEsol": 217}, "elastic_constants_in_r²SCAN_GPa": {"C11": 462, "C12": 125, "C13": 87, "C33": 501, "C44": 149, "C66": 168}, "band_gap_eV": {"r²SCAN": 8.56, "HSE06": 9.65, "PBEsol": 7.52}, "gap_under_pressure_meV_per_GPa": {"r²SCAN": 49.3, "HSE06": 50.0, "PBEsol": 48.1}}, "lowest_form": {"charge": 2, "net_spin_μB": 0, "structure_in_r²SCAN": {"point_group_within_0.1_Å": "1", "in_words": "One Pt has 4 O at 1.94 to 2.10 Å, 1 Be at 2.23 Å and 2 Be at 2.55 Å, and lies 0.38 Å from a site of Be, which in the perfect crystal has 4 neighbours at a mean 1.65 Å. One Be lies between the sites, with 4 O at 1.51 to 1.67 Å and 2 Be at 1.90 to 2.00 Å. One Be lies between the sites, with 3 O at 1.53 to 1.70 Å and 1 Be at 1.90 Å. A site of Be, which in the perfect crystal has 4 neighbours at a mean 1.65 Å, is empty, with 2 O at 1.42 to 1.55 Å, 1 O at 1.75 Å and 1 O at 1.93 Å from its middle. The host's other largest moves are O by 0.52 Å, O by 0.50 Å, O by 0.47 Å and O by 0.43 Å.", "nearest_atoms_Å": ["Be 1.19 -0.19 -0.85", "Be 0.05 0.20 0.63", "Pt -2.09 0.09 0.01", "O -0.02 -1.04 -0.39", "O 2.44 -0.95 -0.48", "O 0.75 -0.07 1.96", "O 0.85 1.36 -0.32", "O 0.91 -0.08 -2.45", "O -1.75 1.97 -0.37", "O -3.53 -1.19 -0.35", "Be 2.48 -1.02 -2.12", "O -1.91 -0.07 2.02", "O -1.88 -0.06 -2.08", "Be -1.83 1.64 -2.00", "Be -3.24 2.36 0.24"]}, "Bader_charges_and_volumes_in_r²SCAN": "Pt +0.65 e and 14.9 Å³; Be +1.74 e and 1.2 Å³; Be +1.73 e and 1.4 Å³; the perfect host's Be +1.76 e and 1.4 Å³; the perfect host's O -1.76 e and 12.3 Å³", "elastic_dipole_eV": {"r²SCAN": [33.3, 34.9, 34.1, 1.4, -6.5, -0.1], "HSE06": [33.4, 34.9, 33.8, 1.4, -6.2, 0.0], "PBEsol": [31.3, 32.9, 32.6, 1.1, -5.8, 0.0]}, "relaxation_volume_Å3": {"r²SCAN": 24.3, "HSE06": 23.9, "PBEsol": 23.8}, "relaxation_volume_with_the_Fermi_level_at_the_conduction_band_Å3": {"r²SCAN": 40.1, "HSE06": 40.0, "PBEsol": 39.2}}, "saddle": {"charge": 2, "net_spin_μB": 0, "structure_in_r²SCAN": {"point_group_within_0.1_Å": "1", "in_words": "One Pt lies between the sites, with 4 O at 1.97 to 2.04 Å, 1 Be at 2.12 Å, 3 Be at 2.30 to 2.34 Å and 1 Be at 2.54 Å. One Be lies between the sites, with 3 O at 1.52 to 1.63 Å. One Be lies between the sites, with 3 O at 1.49 to 1.60 Å, 1 Be at 2.00 Å and 1 Pt at 2.12 Å. A site of Be, which in the perfect crystal has 4 neighbours at a mean 1.65 Å, is empty, with 4 O at 1.69 to 1.84 Å from its middle. A site of Be, which in the perfect crystal has 4 neighbours at a mean 1.65 Å, is empty, with 1 O at 1.62 Å, 1 O at 1.87 Å and 2 O at 2.12 to 2.17 Å from its middle. The host's other largest moves are O by 0.53 Å, O by 0.52 Å, Be by 0.33 Å and Be by 0.32 Å.", "nearest_atoms_Å": ["Be 1.58 -0.08 -0.80", "Pt 0.24 0.24 0.81", "Be -1.64 -0.05 -0.56", "O 2.76 -0.92 -0.42", "O -2.91 -0.86 -0.36", "O 1.41 1.42 -0.37", "O -0.40 -1.04 -0.61", "O 1.27 -0.09 -2.38", "O -1.53 1.57 -0.39", "O -1.29 -0.11 2.11", "O 1.32 0.04 2.44", "Be 2.84 -0.99 -2.07", "Be -0.31 2.43 0.35", "Be -0.05 -0.96 2.75", "Be 1.30 1.62 2.66"]}, "Bader_charges_and_volumes_in_r²SCAN": "Pt +0.60 e and 14.4 Å³; Be +1.75 e and 1.3 Å³; Be +1.73 e and 1.3 Å³", "elastic_dipole_eV": {"r²SCAN": [28.9, 27.8, 51.0, 4.9, 4.0, -1.9], "HSE06": [28.6, 27.6, 51.0, 4.6, 4.1, -1.7], "PBEsol": [26.9, 26.2, 49.5, 4.2, 3.7, -1.5]}, "relaxation_volume_Å3": {"r²SCAN": 25.6, "HSE06": 25.1, "PBEsol": 25.2}, "relaxation_volume_with_the_Fermi_level_at_the_conduction_band_Å3": {"r²SCAN": 41.4, "HSE06": 41.2, "PBEsol": 40.6}}, "hop": {"largest_moves_between_its_ends": "Pt by (0.8, -0.9, 0.1) Å and Be by (0.1, -0.3, 0.8) Å", "barrier_eV": {"r²SCAN": 1.17, "HSE06": 1.17, "PBEsol": 1.09}, "migration_dipole_eV": {"r²SCAN": [-5.3, -6.4, 16.9, 4.9, 4.0, -1.9], "HSE06": [-5.6, -6.5, 17.2, 4.6, 4.1, -1.7], "PBEsol": [-5.3, -6.0, 16.8, 4.2, 3.7, -1.5]}, "migration_volume_Å3": {"r²SCAN": 1.2, "HSE06": 1.2, "PBEsol": 1.3}, "slopes_of_the_barrier": {"meV_per_%_of_biaxial_strain": {"(0 0 1)": {"r²SCAN": 175, "HSE06": 184, "PBEsol": 176}}, "meV_per_%_of_strain_under_uniaxial_stress": {"[1 0 0]": {"r²SCAN": 59, "HSE06": 63, "PBEsol": 61}, "[1 1 0]": {"r²SCAN": 90, "HSE06": 90, "PBEsol": 84}, "[0 1 0]": {"r²SCAN": 49, "HSE06": 54, "PBEsol": 52}}}, "classical_rates_with_an_assumed_prefactor_of_1e13_per_s": {"at_400_°C": {"log10_of_hops_per_s": {"r²SCAN": 4.2, "HSE06": 4.3, "PBEsol": 4.8}, "factor_at_1_GPa_of_pressure": {"r²SCAN": 0.87, "HSE06": 0.88, "PBEsol": 0.87}, "range_of_the_methods_in_decades": 0.6}}}, "agreement_of_the_methods": "Each of the defect's volumes and slopes has 3 methods. Of the 9 that aren't close to zero, they agree on every sign, and their range is a median 5% of the largest size.", "series_in_r²SCAN": {"hydrostatic_pressure": {"volume_change_%": [-1.5, 0.0, 1.5], "pressure_GPa": [3.47, 0.0, -3.27], "lowest_form": {"mean_distance_from_Pt_to_its_4_nearest_O_Å": [2.006, 2.009, 2.012]}, "saddle": {"mean_distance_from_Pt_to_its_4_nearest_O_Å": [2.009, 2.016, 2.023]}, "barrier_eV": [1.198, 1.17, 1.146]}, "biaxial_strain_on_(0 0 1)": {"strain_%": [-2.0, -1.0, 0.0, 1.0, 2.0], "stress_GPa": [-12.19, -5.82, 0.0, 5.32, 10.16], "volume_change_per_unit_strain": 1.65, "lowest_form": {"mean_distance_from_Pt_to_its_4_nearest_O_Å": [2.002, 2.005, 2.009, 2.012, 2.016]}, "saddle": {"mean_distance_from_Pt_to_its_4_nearest_O_Å": [2.004, 2.007, 2.016, 2.023, 2.026]}, "barrier_eV": [0.616, 0.939, 1.17, 1.316, 1.424]}, "uniaxial_stress_along_[1 0 0]_unless_another_is_named": {"strain_%": [-1.0, 0.0, 1.0], "stress_GPa": [-4.33, 0.0, 4.08], "volume_change_per_unit_strain": 0.62, "lowest_form": {"direction": ["[1 0 0]", null, "[0 1 0]"], "mean_distance_from_Pt_to_its_4_nearest_O_Å": [2.007, 2.009, 2.01]}, "saddle": {"direction": ["[1 1 0]", null, "[0 1 0]"], "mean_distance_from_Pt_to_its_4_nearest_O_Å": [2.012, 2.016, 2.015]}, "barrier_eV": [1.085, 1.17, 1.225]}}, "run_times": ["r²SCAN relaxation and search for lower states of the perfect supercell, in the DFT code (224 atoms): 176 s on 8 vCPUs (AMD EPYC).", "r²SCAN relaxation and search for lower states, in the DFT code (225 atoms): 299 s on 8 vCPUs (AMD EPYC 9755).", "r²SCAN relaxations and searches for lower states under strain of the perfect supercell, in the DFT code, 5 runs (224 atoms): 192 to 613 s each on 8 vCPUs (AMD EPYC).", "r²SCAN relaxations and searches for lower states under strain, in the DFT code (225 atoms): 2,375 s on 8 vCPUs (AMD EPYC 9755).", "r²SCAN saddle search and search for lower states, in the DFT code (225 atoms): 994 s on 8 vCPUs (AMD EPYC 9755).", "r²SCAN saddle searches and searches for lower states under strain, in the DFT code (225 atoms): 3,881 s on 8 vCPUs (AMD EPYC 9755).", "HSE06 relaxation and search for lower states of the perfect supercell, in the DFT code (224 atoms): 24 s on one H200.", "HSE06 relaxation and search for lower states, in the DFT code (225 atoms): 26 s on one H100.", "HSE06 saddle search and search for lower states, in the DFT code (225 atoms): 49 s on one H100.", "PBEsol relaxation and search for lower states of the perfect supercell, in the DFT code (224 atoms): 72 s on 8 vCPUs (AMD EPYC).", "PBEsol relaxation and search for lower states, in the DFT code (225 atoms): 129 s on 8 vCPUs (AMD EPYC 9755).", "PBEsol saddle search and search for lower states, in the DFT code (225 atoms): 331 s on 8 vCPUs (AMD EPYC 9755)."]}